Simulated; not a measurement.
{"series": "(Cp)* → cyclo[CCHCHCHCH]* + H* (Cp is cyclopentadienyl, C5H5) on NiAl(110)", "what_changes": "the layer that covers the face", "about": "These values are gathered from the members' own records, and the series may have further members that aren't given here. A pair of members is compared in the methods that have both. The methods disagree on it if two put it in opposite orders, each by more than any stated margin, and it's otherwise too close to tell if one is within that margin. Signs are counted likewise. A percentage is null where the mean size is within the margin. Agreement between methods doesn't show that they're right.", "quantities": [{"quantity": "the top above the reactants, in eV", "methods_and_checks": ["Plane-wave PAW DFT. rev-vdW-DF2 made the structures and vibrations, from starts that learned potentials proposed, and r²SCAN+rVV10, optB88-vdW and RPBE are single points on those structures. optB88-vdW is close kin to rev-vdW-DF2, so their agreement shows little. RPBE has no dispersion, so it binds large fragments too weakly, to the slab and to each other. A star marks what is adsorbed. Energies are electronic, with no zero-point energy unless they say so. PET-MAD ran with D3 dispersion. A covered cell keeps its whole layer, and no barrier to getting through that is counted. Against 15 barriers of small molecules on Ru, Rh, Ir and NiAl, derived from measurements (three are those of functionals that match molecular beams, one of them RPBE), the mean absolute error was 0.41 eV (46% of the mean size) in rev-vdW-DF2, 0.50 (55%) in r²SCAN+rVV10, 0.35 (39%) in optB88-vdW and 0.16 (18%) in RPBE. On average rev-vdW-DF2 put the 7 from the gas 0.56 eV (77%) too low, the 5 splittings on the surface 0.29 eV (31%) too low and the 3 recombinations 0.28 eV (22%) too high. In rev-vdW-DF2, 29 differences between them of over 0.2 eV (0.87 on average) were 58% off, and 86% had the right sign. So rev-vdW-DF2 missed our pass mark (0.2 eV and 25%, with differences under 50% off and 85% right in sign). RPBE met it. Trends between faces are barely tested. No measured case had a halogen, a precursor or a large ligand, or was on Mo or a silicide. That check is of clean faces. Among spectators only two values were checked, water's binding among O on Ru and CO's barrier to burning among O on Rh (with 0.44 of a layer, against the measured 0.5), and the mean absolute error was 0.18 eV (20% of the mean size) in rev-vdW-DF2, 0.33 (37%) in r²SCAN+rVV10, 0.18 (21%) in optB88-vdW and 0.27 (30%) in RPBE. These are too few for a pass."], "members": [{"member": "none", "rev-vdW-DF2": 1.06, "r²SCAN+rVV10": 1.13, "optB88-vdW": 1.0, "RPBE": 0.89}, {"member": "Al*, 12 in the cell, or 12.8 a nm²", "note": "Its own record lists doubts.", "rev-vdW-DF2": 1.63, "r²SCAN+rVV10": 1.72, "optB88-vdW": 1.63, "RPBE": 1.93}], "agreement": {"margin": 0.05, "all methods but RPBE": {"on_each_member's_sign": {"agree": 2, "disagree": 0}, "on_each_pair's_order": {"agree": 1, "disagree": 0}}, "all methods": {"on_each_member's_sign": {"agree": 2, "disagree": 0}, "on_each_pair's_order": {"agree": 1, "disagree": 0}}, "r²SCAN+rVV10 against rev-vdW-DF2": {"on_each_member's_sign": {"agree": 2, "disagree": 0}, "on_each_pair's_order": {"agree": 1, "disagree": 0}, "mean_difference": 0.08, "mean_absolute_difference_as_percent_of_the_mean_size": 5.9, "mean_absolute_difference_in_changes_between_members_as_percent_of_their_mean_size": 3.5}, "optB88-vdW against rev-vdW-DF2": {"on_each_member's_sign": {"agree": 2, "disagree": 0}, "on_each_pair's_order": {"agree": 1, "disagree": 0}, "mean_difference": -0.03, "mean_absolute_difference_as_percent_of_the_mean_size": 2.2, "mean_absolute_difference_in_changes_between_members_as_percent_of_their_mean_size": 10.5}, "RPBE against rev-vdW-DF2": {"on_each_member's_sign": {"agree": 2, "disagree": 0}, "on_each_pair's_order": {"agree": 1, "disagree": 0}, "mean_difference": 0.065, "mean_absolute_difference_as_percent_of_the_mean_size": 17.5, "mean_absolute_difference_in_changes_between_members_as_percent_of_their_mean_size": 82.5}}}]}